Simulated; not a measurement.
{"formula": "Ni2Co3O8", "space_group": "P-1", "property": "orbital make-up of the electronic states", "method": {"name": "r²SCAN+U (U = 2.4 eV on Ni and 2.3 eV on Co), with Löwdin's projections of the states", "program": "our DFT code", "known_error": "In our tests on eleven compounds of Cr to Ni, VASP's U, which acts on other orbitals than our DFT code's, gave the d states 1 to 9 points more of the valence edge, in one made the lowest empty state another band's, and moved the d states' centre up by up to 0.4 eV and the anion's p down by up to 0.6 in the five where those were compared, while another choice of orbitals often changes a share by 10 to 60% of itself."}, "notes": ["Our DFT code projects the states on free atoms' orbitals, made orthogonal by Löwdin's method, and our own script averages over energy, so counts and shares are approximate.", "A shell's centre is the mean energy of the middle 80% of its filled states, over all its element's atoms, and its marks are the means around their 10% and 90% points. Its count includes its share of the bonds, so a formally empty shell has one too.", "What a shell has below the lowest energy that is counted, as in the 2s bands of N, O and F, is left out, so its count can be short.", "Energies are from the Fermi level, and states are counted down to −12 eV. A shell may have gaps between its marks, so its centre is a mean and needn't be a level. Weight in a distant band can pull a mark far out, and the centre too.", "The U lowers the filled states of the shell that it acts on and raises the empty ones, so these figures depend on its size.", "Densities of states are of both spins, and are converged to about 5%, except beside narrow peaks and in dips. Those at the Fermi level are averaged over about 0.1 eV, so beside a steep edge they take in its tail.", "The rest of the states lies in shells that aren't named, such as most elements' outer s, or in no orbital, as between the atoms. Most metals' empty p shells aren't projected on, so their neighbours' counts and shares take in part of that weight.", "The remaining notes are on the crystal's structure and ground state.", "The crystal's structure is within 0.1 Å of space group C2/m.", "r²SCAN+U can choose the wrong magnetic order, or give one to a crystal that really has none.", "With a U, an order of the d orbitals can distort a crystal far more than it really does."], "caution": "The crystal's structure or ground state is in some doubt; see the notes after the results.", "structure": {"cell": {"a": 4.807, "b": 5.372, "c": 5.382, "alpha": 62.53, "beta": 83.25, "gamma": 83.83}, "sites": [["Ni", "2i", 0.056, 0.2866, 0.2836], ["Co", "1a", 0, 0, 0], ["Co", "2i", 0.4982, 0.7467, 0.2505], ["O", "2i", 0.1521, 0.3514, 0.8912], ["O", "2i", 0.1519, 0.8923, 0.3499], ["O", "2i", 0.3586, 0.8986, 0.8932], ["O", "2i", 0.3665, 0.4053, 0.3929]], "relaxed_in": "r²SCAN+U (U = 2.4 eV on Ni and 2.3 eV on Co)", "starting_structure": "a calculated one from the Alexandria database"}, "values": {"filled_shells": {"Ni 3d": {"electrons_per_atom": 8.1, "centre_eV": -3.27, "lower_mark_eV": -6.0, "upper_mark_eV": -1.3}, "Co 3d": {"electrons_per_atom": 7.0, "centre_eV": -2.97, "lower_mark_eV": -6.0, "upper_mark_eV": -0.7}, "O 2p": {"electrons_per_atom": 4.9, "centre_eV": -3.63, "lower_mark_eV": -6.4, "upper_mark_eV": -0.9}}, "states_at_the_fermi_level_per_eV_per_atom": 0.074, "mean_states_per_eV_per_atom_in_ranges_from_the_fermi_level": {"−1.5 to 0 eV": 0.82, "−0.3 to 0 eV": 0.23, "0 to 0.3 eV": 0.11, "0 to 1.5 eV": 0.15}, "shares_at_the_fermi_level_percent": {"O 2p": 57, "Co 3d": 24, "Ni 3d": 17, "the rest": 3}, "states_at_the_fermi_level_per_eV_per_atom_of_its_element": {"Ni 3d": 0.079, "Co 3d": 0.075, "O 2p": 0.069}}, "ground_state": {"method": "r²SCAN+U", "program": "our DFT code", "energy_above_hull_meV_per_atom": 99, "magnetic_order": "antiferromagnetic", "kind_of_order_is_decided_in_this_method": false}, "notes_on_the_results": {"notes": ["Within 1.5 eV of the Fermi level the density of states, per eV and atom and averaged over about 0.1 eV, is highest (1.06) at −1.30 eV. Within 1.5 eV of the Fermi level it is lowest (0.000) at the upper end of that range.", "The remaining notes are on the crystal's structure and ground state.", "The crystal's relaxation began in space group C2/m with 13 atoms in the primitive cell, and didn't keep that symmetry.", "The magnetic order is undecided, since the lowest states are too close to rank with confidence.", "The electrons with a U may settle in several states, and this is the lowest that a search found in this cell.", "The crystal comes out as a metal with its U, which suits insulators: a U favours moments, and an order of charges or orbitals that would open a gap can be missed."]}, "run_times": {"this_property": ["Our DFT code, r²SCAN+U single point with density of states (26 atoms, 120 k-points, 1,540-point k-mesh for the density of states, spin-polarised): 6.9 min on 16 vCPUs (AMD EPYC)."]}}